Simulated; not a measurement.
{"formula": "YNiAl", "space_group": "P-62m", "property": "relaxed structure and ground state", "method": {"name": "PBE+D3", "program": "dft", "in_general": "The crystal is relaxed with density functional theory in a plane-wave PAW code, using PBE+D3, with spin. That is PBE, a GGA functional, with the D3(BJ) correction for dispersion forces. DFT starts from a learned potential's guess (PET-MAD or PET-OMat) where that lies near the starting structure, and from the starting structure too where the guess goes far. A few collinear magnetic orders are tried wherever a moment survives, and the relaxation keeps the starting symmetry unless such an order lowers it. All this is at 0 K, for perfectly ordered crystals, without zero-point energy, spin–orbit coupling or a Hubbard U."}, "structure": {"cell": {"a": 6.944, "c": 3.801}, "sites": [["Y", "3f", 0.4173, 0, 0], ["Ni", "1a", 0, 0, 0], ["Ni", "2d", "1/3", "2/3", 0.5], ["Al", "3g", 0.7634, 0, 0.5]], "relaxed_in": "PBE+D3", "starting_structure": "a calculated one from the Materials Project", "before_relaxation": {"space_group": "P-62m", "cell": {"a": 6.938, "c": 3.888}, "sites": [["Y", "3f", 0.417, 0, 0], ["Ni", "1a", 0, 0, 0], ["Ni", "2d", "1/3", "2/3", 0.5], ["Al", "3g", 0.7675, 0, 0.5]]}}, "values": {"volume_Å3_per_atom": 17.64, "density_g_per_cm3": 5.48, "formation_energy_eV_per_atom": -0.611, "band_gap_eV": 0.0, "magnetic_order": "none"}, "notes_on_the_results": {"notes": ["Relaxed YNiAl: space group P-62m, 9 atoms in the primitive cell, 17.64 Å³ per atom, 5.48 g/cm³", "Neighbours: Y has 5 Ni (4 at 2.82 and 1 at 2.90 Å), 6 Al (2 at 3.06 and 4 at 3.15 Å) and 4 Y at 3.61 Å. Ni1 has 6 Al at 2.51 Å and 3 Y at 2.90 Å. Ni2 has 3 Al at 2.71 Å and 6 Y at 2.82 Å. Al has 4 Ni (2 at 2.51 and 2 at 2.71 Å), 2 Al at 2.85 Å and 6 Y (2 at 3.06 and 4 at 3.15 Å). The shortest Ni–Ni distance is 3.80 Å.", "Formation energy: −0.611 eV per atom, from hcp Y (space group P6_3/mmc), ferromagnetic fcc Ni (space group Fm-3m) and fcc Al (space group Fm-3m).", "Magnetism: no moments. No lower state came from starting with parallel or opposed spins.", "Band gap (PBE+D3): none, so it is a metal. The density of states at the Fermi level, averaged over about 0.1 eV, is 0.84 per eV per atom."]}, "run_times": {"this_calculation": ["PBE+D3 single point, 11 runs: from 7 s (9 atoms, 250 k-points, light settings) to 23 s (18 atoms, 5×5×5 k-mesh, spin-polarised, light settings) on 4 vCPUs (AMD EPYC), summing to 2.2 min.", "PBE+D3 single point (18 atoms, 180 k-points, spin-polarised, light settings): 30 s on 16 vCPUs (Intel Xeon).", "PBE+D3 relaxation, 2 runs (9 atoms): 17 s (637 k-points, 5 steps) and 19 s (270 k-points, 6 steps) on 4 vCPUs (AMD EPYC).", "PBE+D3 single point with band energies (9 atoms, 360 k-points, bands at 144 k-points): 11 s on 4 vCPUs (AMD EPYC).", "s-dftd3, D3 dispersion energies at several volumes (9 atoms): 1 s on 4 vCPUs (AMD EPYC).", "Together these used 20 vCPU-minutes."]}}